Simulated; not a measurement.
{"formula": "Li3Co3FeO8", "space_group": "C2/m", "property": "Bader charges", "method": {"name": "r²SCAN+U (U = 2.3 eV on Co and 2.5 eV on Fe), with Bader's analysis of the density", "program": "our DFT code", "known_error": "In our tests on over 100 crystals, our DFT code's and VASP's mean charges of an element differed by 0.01 e in the median, and by about 0.3 e at most, in perchlorates, where our DFT code's match a calculation with all the electrons."}, "notes": ["Sites are numbered by element in the order of the structure's list, and are given only where an element's atoms differ by 0.05 e or more.", "A Bader charge is not an oxidation state: in a salt it's usually smaller, and in an alloy it also counts how the atoms share the space.", "Our own script averages the atoms' charges, and gives any maximum of the density on a bond between two like atoms of a non-metal or metalloid to those atoms.", "The remaining notes are on the crystal's structure and ground state.", "In our tests on oxides, the gap in r²SCAN with a U missed measured ones by 0.5 eV on average, and was about as often too wide as too narrow.", "r²SCAN+U can choose the wrong magnetic order, or give one to a crystal that really has none."], "caution": "The crystal's structure or ground state is in some doubt; see the notes after the results.", "structure": {"cell": {"a": 9.741, "b": 5.564, "c": 5.699, "beta": 123.72}, "sites": [["Li", "2a", 0, 0, 0], ["Li", "4e", 0.25, 0.25, 0], ["Co", "2c", 0, 0, 0.5], ["Co", "4f", 0.25, 0.25, 0.5], ["Fe", "2d", 0, 0.5, 0.5], ["O", "4i", 0.2328, 0, 0.7118], ["O", "4i", 0.2632, 0, 0.2818], ["O", "8j", 0.013, 0.2517, 0.2877]], "relaxed_in": "r²SCAN+U (U = 2.3 eV on Co and 2.5 eV on Fe)", "starting_structure": "a calculated one from the Materials Project"}, "values": {"mean_charges_e": {"Li": 0.91, "Co": 1.48, "Fe": 1.81, "O": -1.12}, "charges_of_unlike_sites_e": {"O1": -1.12, "O2": -1.17, "O3": -1.09}, "mean_basin_volumes_Å3": {"Li": 2.9, "Co": 7.0, "Fe": 6.6, "O": 11.5}}, "ground_state": {"method": "r²SCAN+U", "program": "our DFT code", "energy_above_hull_meV_per_atom": 65, "magnetic_order": "antiferromagnetic"}, "notes_on_the_results": {"notes": ["The remaining notes are on the crystal's structure and ground state.", "Another structure of this formula, one from the Materials Project in space group R-3m, lies 12 meV per atom below the crystal."]}, "run_times": {"this_property": ["Our DFT code, r²SCAN+U single point with Bader charges (30 atoms, 192 k-points, spin-polarised): 91 s on 16 vCPUs (AMD EPYC)."]}}